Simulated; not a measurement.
{"formula": "Mn4Pd5Cu", "space_group": "Pmmm", "property": "altermagnetism and spin splitting", "method": {"name": "r²SCAN", "program": "dft", "known_error": "Its classing of a given order agreed with a second analysis for all 137 antiferromagnets in our tests, so it is as sure as the calculated order and structure."}, "notes": ["The remaining notes are on the crystal's structure and ground state.", "r²SCAN can give a metal moments that are too large, or that the real one lacks, and can choose the wrong order.", "r²SCAN's large moments on Mn made several metals' volumes over 5% too large in our tests."], "caution": "The crystal's structure or ground state is in some doubt; see the notes after the results.", "values": {"is_altermagnet": false, "largest_spin_moment_within_a_sphere_μB": 4.12}, "structure": {"cell": {"a": 2.848, "b": 3.577, "c": 14.172}, "sites": [["Mn", "2q", 0, 0, 0.102], ["Mn", "2q", 0, 0, 0.307], ["Pd", "1f", 0.5, 0.5, 0], ["Pd", "2t", 0.5, 0.5, 0.2019], ["Pd", "2t", 0.5, 0.5, 0.403], ["Cu", "1c", 0, 0, 0.5]], "relaxed_in": "r²SCAN", "starting_structure": "a calculated one from the Alexandria database"}, "ground_state": {"method": "r²SCAN", "program": "dft", "energy_above_hull_meV_per_atom": 0, "magnetic_order": "antiferromagnetic"}, "notes_on_the_results": {"notes": ["In the calculated order, spins are opposed in all of the Mn1–Mn1 pairs at 2.85 Å and in all of the Mn2–Mn2 pairs at 2.85 Å. An element's sites are numbered as they come in the structure. The real crystal's pattern can be another.", "It isn't an altermagnet, since a translation takes one spin's atoms to the other's, which makes the two spins' bands the same at every k-point. None of the orders that were searched is one.", "The remaining notes are on the crystal's structure and ground state.", "The crystal's relaxation began in space group P4/mmm with 10 atoms in the primitive cell, and didn't keep that symmetry.", "Against the structure on which the magnetic orders were first compared, the lowest one's relaxation strains the crystal by up to 12.7%."]}}